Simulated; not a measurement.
{"formula": "Zn4V2O9", "space_group": "P-3c1", "property": "dielectric response", "method": {"name": "r²SCAN perturbation theory, at 0 K", "program": "dft"}, "notes": ["The indices and the reflectance, at normal incidence, hold well below the gap and above the vibrations, and the polarisability is by Clausius and Mossotti's relation. A single permittivity is a mean over directions, and the single index and the reflectance follow from the mean electronic permittivity. The principal indices are listed lowest first, and the birefringence is their spread.", "Tensors have x along a and y in the plane of a and b, and a Born tensor is that of the atom at its site's listed position, with a row for each direction of the field. An element's sites are numbered in the structure's order.", "The listed frequencies are harmonic, at Γ and transverse, with each degenerate set given once. Stability away from Γ wasn't calculated.", "The remaining notes are on the crystal's structure and ground state.", "The gap in r²SCAN is typically 20 to 30% too narrow, by our tests."], "caution": "Some of these results are doubtful; see the notes after them.", "structure": {"cell": {"a": 5.062, "c": 13.608}, "sites": [["Zn", "4d", "1/3", "2/3", 0.0181], ["Zn", "4d", "1/3", "2/3", 0.2943], ["V", "4c", 0, 0, 0.1413], ["O", "6f", 0.2783, 0, 0.25], ["O", "12g", 0.0206, 0.3244, 0.914]], "relaxed_in": "r²SCAN", "starting_structure": "a calculated one from the Alexandria database"}, "values": {"static_permittivity": 28.3, "electronic_permittivity": 6.13, "ionic_permittivity": 22.2, "refractive_index": 2.48, "principal_refractive_indices": [2.384, 2.521, 2.521], "birefringence": 0.137, "reflectance_below_the_gap": 0.18, "electronic_polarisability_Å3_per_formula_unit": 22.7, "static_permittivity_tensor": [[27.1, 0, 0], [0, 27.1, 0], [0, 0, 30.9]], "electronic_permittivity_tensor": [[6.36, 0, 0], [0, 6.36, 0], [0, 0, 5.68]], "born_charges_e": [{"site": "Zn1", "mean": 2.87, "tensor": [[2.78, 0.12, 0], [-0.12, 2.78, 0], [0, 0, 3.04]]}, {"site": "Zn2", "mean": 2.4, "tensor": [[2.77, -0.12, 0], [0.12, 2.77, 0], [0, 0, 1.65]]}, {"site": "V", "mean": 5.58, "tensor": [[5.88, 0.03, 0], [-0.03, 5.88, 0], [0, 0, 5.0]]}, {"site": "O1", "mean": -2.41, "tensor": [[-3.29, 0, 0], [0, -1.54, 0.23], [0, 0.27, -2.41]]}, {"site": "O2", "mean": -2.41, "tensor": [[-1.77, 1.07, 0.59], [1.01, -3.44, -0.97], [0.72, -1.08, -2.03]]}], "infrared_active_frequencies_cm-1": [63, 100, 126, 170, 180, 200, 233, 246, 296, 333, 362, 391, 401, 403, 454, 454, 571, 578, 583, 632, 714], "permittivity_that_each_adds": [1.42, 3.46, 2.03, 3.36, 3.16, 0.01, 1.04, 1.06, 0.12, 1.0, 0.97, 0.68, 0.38, 0.02, 0.2, 0.61, 0.02, 0.42, 2.1, 0.04, 0.14], "other_optical_frequencies_cm-1": [65, 87, 98, 112, 124, 137, 140, 151, 164, 171, 193, 206, 239, 255, 271, 323, 323, 331, 353, 371, 384, 398, 404, 415, 422, 424, 457, 479, 623, 626, 636, 646, 652, 653, 778, 793, 796], "highest_polar_longitudinal_frequency_cm-1": 776}, "ground_state": {"method": "r²SCAN", "program": "dft", "energy_above_hull_meV_per_atom": 62, "magnetic_order": "none"}, "notes_on_the_results": {"notes": ["The k-mesh may be coarse for the vibrations. It wasn't refined further, since a small error in their forces would change the static permittivity by under 4%.", "Of the 22.2 that the ions add to the mean permittivity, 3.46 comes from the vibration at 100 cm⁻¹ (kinetic energy 60% Zn, 24% O and 16% V), 3.36 from that at 170 cm⁻¹ (51% Zn and 39% O) and 3.16 from that at 180 cm⁻¹ (81% Zn and 19% O). The lowest vibration that adds 0.1 or more is at 63 cm⁻¹ (56% Zn, 25% O and 20% V), and adds 1.42. The polar vibrations' mean frequency, weighted by what each adds and taken over inverse squares, is 141 cm⁻¹.", "The lowest optical vibration's kinetic energy is 56% Zn, 25% O and 20% V, and the highest one's 90% O.", "The structure's symmetry forbids piezoelectricity.", "The remaining notes are on the crystal's structure and ground state.", "Another structure of this formula, a measured one (COD 2002364) in space group P2_1, lies 54 meV per atom below the crystal."], "on_the_method": {"known_error": "In our tests against measurements, in r²SCAN, electronic permittivities over 5, in transition metals' compounds, were typically 16% too high (12 crystals), and static ones from 20 to 40 were 16% off (20, mostly measured at room temperature)."}}, "run_times": {"this_property": ["r²SCAN DFPT Γ-point phonons, permittivity and Born charges with their ground state (30 atoms, 54 k-points, further k-points of its own for the field's response): 2.4 min on 16 vCPUs (Intel Xeon)."]}}